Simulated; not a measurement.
{"formula": "CsHg2F7", "space_group": "Cmmm", "property": "one free layer's structure and bands, and the energy to peel it off the crystal", "method": {"name": "r²SCAN+rVV10", "program": "dft", "known_error": "In our tests its exfoliation energies lay within the wide scatter of measurements for three crystals and 35% under the one measurement for a fourth, and of gapless layers only graphene has been compared, whose work function it put 0.3 eV too low."}, "notes": ["The layer's values leave out spin–orbit coupling.", "The layer was relaxed with about 14 Å of vacuum between its images, keeping its symmetry, and wasn't tested for distortions or unstable vibrations. Its cell is converged to about 0.3% by its stress, with any steps made between relaxations in fixed cells.", "The space group and the ground state are the bulk crystal's, as are the sizes of the errors in the later notes, though their warnings about the method hold for the layer too.", "The remaining notes are on the crystal's structure and ground state.", "Without a U, r²SCAN+rVV10 can turn an insulating oxide or halide with moments into a metal.", "r²SCAN+rVV10 can give a metal moments that are too large, or that the real one lacks, and can choose the wrong order."], "caution": "Some of these results are doubtful; see the notes after them.", "values": {"exfoliation_energy_meV_per_Å2": 42.0, "exfoliation_energy_meV_per_atom": 117, "exfoliation_energy_without_relaxing_the_layer_meV_per_Å2": 54.6, "layer_band_gap_eV": 0.0, "layer_states_at_fermi_level_per_eV_per_atom": 0.23, "layer_work_function_eV": 7.44, "layer_magnetic_order": "none", "layer_thickness_between_outermost_nuclei_Å": 4.75, "layer_strain_when_freed_percent": -1.0, "layer_spacing_in_the_crystal_Å": 6.41, "shortest_contact_between_layers_Å": 2.51}, "structure": {"free_layer": {"layer_group_in_its_standard_setting": "pmmm", "cell": {"a": 4.254, "b": 6.422, "gamma": 90.0}, "columns": ["element", "x", "y", "height_Å"], "atoms": [["Cs", 0.0, 0.5, 0.0], ["Hg", 0.5, 0.0, -2.244], ["Hg", 0.5, 0.0, 2.244], ["F", 0.0, 0.0, -2.377], ["F", 0.5, 0.3056, -2.2], ["F", 0.5, 0.6944, -2.2], ["F", 0.5, 0.0, 0.0], ["F", 0.5, 0.3056, 2.2], ["F", 0.5, 0.6944, 2.2], ["F", 0.0, 0.0, 2.377]], "relaxed_in": "r²SCAN+rVV10"}, "bulk_crystal": {"cell": {"a": 6.486, "b": 12.813, "c": 4.297}, "sites": [["Cs", "2a", 0, 0, 0], ["Hg", "4j", 0, 0.3262, 0.5], ["F", "2c", 0.5, 0, 0.5], ["F", "4i", 0, 0.322, 0], ["F", "8q", 0.1873, 0.1541, 0.5]], "relaxed_in": "r²SCAN+rVV10", "starting_structure": "a calculated one from the Alexandria database"}}, "ground_state": {"method": "r²SCAN+rVV10", "program": "dft", "energy_above_hull_meV_per_atom": 35, "magnetic_order": "antiferromagnetic", "kind_of_order_is_decided_in_this_method": false}, "notes_on_the_results": {"notes": ["The crystal's moments died in the free layer, and its values are without them. A run can lose moments even where they would lower its energy, so the layer may still be magnetic.", "The shortest contact between the crystal's layers is Hg–F, which may be partly a chemical bond, unlike those in the van der Waals crystals of our tests.", "The longer bonds between the layers would make the crystal count as three-dimensional if all were about 0.1 Å shorter, so calling it layered says little about how firmly the layers hold.", "The remaining notes are on the crystal's structure and ground state.", "The magnetic order is undecided, since the lowest states are too close to rank with confidence."]}, "run_times": {"this_property": ["r²SCAN+rVV10 single point, 8 runs (20 atoms, spin-polarised): from 34 s (65 k-points, cell with vacuum) to 2.8 min (715 k-points) on 16 vCPUs (AMD EPYC), summing to 12 min.", "r²SCAN+rVV10 single point (10 atoms, 117 k-points, cell with vacuum): 33 s on 4 vCPUs (AMD EPYC).", "r²SCAN+rVV10 relaxation in a fixed cell, 5 runs (20 atoms, 65 k-points, cell with vacuum): from 15 s (3 steps) to 45 s (spin-polarised, 7 steps) on 16 vCPUs (AMD EPYC), summing to 2.5 min.", "r²SCAN+rVV10 single point with band energies (10 atoms, 117 k-points, bands at 120 k-points, cell with vacuum): 27 s on 16 vCPUs (Intel Xeon).", "Together these used 4.1 vCPU-hours."]}}